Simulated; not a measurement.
{"formula": "CaZn2Sb2", "space_group": "P-3m1", "property": "self-trapping of a carrier as a small polaron", "of": {"carrier": "hole"}, "method": {"name": "r²SCAN+rVV10 supercell at one k-point, searched from several distortions in PBEsol, with the carrier's self-interaction avoided by taking its energy from an orbital of the distorted, neutral cell and its forces from a run with a twentieth of it", "program": "VASP 6.6.1, with our DFT code for the permittivities", "known_error": "In 34 cases in oxides and halides, of which only three were free holes, it agreed with measurement on whether a carrier traps itself."}, "notes": ["The values leave out spin–orbit coupling.", "The remaining notes are on the crystal's structure and ground state.", "With spin–orbit coupling a gap in r²SCAN+rVV10 is usually too narrow, so it needn't be nearer the real one than the gap without."], "caution": "Some of these results are doubtful; see the notes after them.", "values": {"trapping_energy_eV": 0.0}, "structure": {"cell": {"a": 4.42, "c": 7.413}, "sites": [["Ca", "1a", 0, 0, 0], ["Zn", "2d", "1/3", "2/3", 0.3684], ["Sb", "2d", "1/3", "2/3", 0.7422]], "relaxed_in": "r²SCAN+rVV10", "starting_structure": "a measured one from the Crystallography Open Database"}, "ground_state": {"method": "r²SCAN+rVV10", "program": "our DFT code", "energy_above_hull_meV_per_atom": 0, "magnetic_order": "none"}, "notes_on_the_results": {"notes": ["The supercell has 50 atoms, and its images lie 10.7 Å apart. In that cell, at one mean-value k-point, away from Γ, VASP relaxed one starting distortion with PBEsol, in which it never bound the hole, and then that one with r²SCAN+rVV10. In r²SCAN+rVV10, at that k-point, the undistorted cell's highest filled orbital is 76% on Sb and 20% on Zn, counting only what lies within spheres about the atoms.", "No self-trapped hole was found. From the likeliest starting structure it spread too far to count as localised in both functionals, even when the forces that it exerts on the atoms were artificially increased. So the trapping energy is given as 0. A large polaron, wider than the cell, isn't ruled out.", "A starting distortion around a single atom was calculated for Sb, and for no other element. The valence-band top is mixed with Zn's 3d levels, which r²SCAN+rVV10 puts too high. That favours a free hole, so a hole that would trap itself may have been missed.", "The remaining notes are on the crystal's structure and ground state.", "In r²SCAN+rVV10, a gap as narrow as this crystal's is often half the real one, or less."]}, "run_times": {"this_property": ["Our DFT code, r²SCAN single point, 2 runs (5 atoms): 6 s (75 k-points) and 7 s (375 k-points) on 4 vCPUs (AMD EPYC).", "Our DFT code, r²SCAN single point with band energies, 3 runs (5 atoms, 240 k-points): from 7 s (bands at 3 k-points) to 18 s (bands at 139 k-points) on 4 vCPUs, summing to 33 s.", "Our DFT code, r²SCAN DFPT permittivity and Born charges with their ground state (5 atoms, 75 k-points): 2.3 min on 4 vCPUs (AMD EPYC).", "Our DFT code, r²SCAN DFPT Γ-point phonons with their ground state (5 atoms, 75 k-points): 4.5 min on 4 vCPUs (AMD EPYC)."]}}